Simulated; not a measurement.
{"formula": "Sr2MgAg3", "space_group": "Fmmm", "property": "electric field gradients and quadrupole couplings", "method": {"name": "r²SCAN", "program": "dft", "known_error": "In our tests on 74 crystals, 83 quadrupole couplings of various elements lay typically 10% from the measured ones, and within 25% four times in five, though small ones can be far off."}, "notes": ["The gradients are for atoms at rest. Vzz is the tensor's principal value of largest size. A coupling is the size of eQVzz/h, for the isotope's tabulated quadrupole moment Q (Stone, IAEA, INDC(NDS)-0833, 2021). A site's number counts its element's sites in the structure's order."], "caution": "Some of these results are doubtful; see the notes after them.", "values": {"sites": {"Sr1": {"Vzz_1e21_V_per_m2": -1.0, "asymmetry": 0.08, "isotope": "87Sr", "quadrupole_coupling_size_MHz": 7.36, "highest_NQR_line_MHz": 1.23}, "Sr2": {"Vzz_1e21_V_per_m2": -1.43, "asymmetry": 0.06, "isotope": "87Sr", "quadrupole_coupling_size_MHz": 10.6, "highest_NQR_line_MHz": 1.76}, "Mg": {"Vzz_1e21_V_per_m2": 1.83, "asymmetry": 0.09, "Vzz_axis": "along a", "isotope": "25Mg", "quadrupole_coupling_size_MHz": 8.82, "highest_NQR_line_MHz": 2.64}, "Ag1": {"Vzz_1e21_V_per_m2": 5.06, "asymmetry": 0.65}, "Ag2": {"Vzz_1e21_V_per_m2": 7.5, "asymmetry": 0.31}}}, "structure": {"cell": {"a": 8.451, "b": 9.63, "c": 16.517}, "sites": [["Sr", "8f", 0.25, 0.25, 0.25], ["Sr", "8g", 0.243, 0, 0], ["Mg", "8i", 0, 0, 0.3334], ["Ag", "8i", 0, 0, 0.1675], ["Ag", "16m", 0, 0.247, 0.4157]], "relaxed_in": "r²SCAN", "starting_structure": "a calculated one from the Alexandria database"}, "ground_state": {"method": "r²SCAN", "program": "dft", "energy_above_hull_meV_per_atom": 62, "magnetic_order": "none"}, "notes_on_the_results": {"notes": ["At Sr1, Sr2, Ag1 and Ag2, a coarser mesh of k-points may change the gradient by up to a quarter, or by 0.04 × 10²¹ V/m² where it is small."]}, "run_times": {"this_property": ["r²SCAN single point with electric field gradients (12 atoms, 600 k-points): 44 s on 16 vCPUs (Intel Xeon).", "r²SCAN single point with electric field gradients (12 atoms, 252 k-points): 46 s on 4 vCPUs (Intel Xeon).", "Together these used 15 vCPU-minutes."]}}